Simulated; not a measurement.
{"formula": "Ga4TiO8", "space_group": "C2/m", "property": "point defect", "of": {"defect": "Al on Ti's site"}, "method": {"name": "r²SCAN supercell at one k-point, searched from several starting structures in PBEsol, relaxed in VASP, given its energies by single points in our DFT code, corrected for its size, and set against HSE06's band edges", "program": "VASP 6.6.1 for the supercells' structures, with our DFT code for their energies, our DFT code for the band edges and the permittivity, and pydefect 0.10.1 for the correction", "known_error": "Twenty-four acceptors' levels were 0.26 eV from measured ones on average, and mostly too deep, and localised holes were up to 0.8 eV too deep; formation energies were 0.5 eV off for Schottky and Frenkel pairs, nearly all in halides, and a like calculation of neutral oxygen vacancies was 0.8 eV off. All those tests but the oxygen vacancies' had VASP's energies for the supercells, and not our DFT code's. The cells weren't relaxed again in our DFT code, which would usually change the energies only slightly. A capture's relaxation and emission peak are more sensitive to that."}, "notes": ["Charges from +1 to −1 were calculated, in a supercell of 65 atoms whose images lie 9.5 Å apart. There, at one mean-value k-point, away from Γ, VASP relaxed eight defect structures with PBEsol, and then, with r²SCAN, the best at each charge that the defect held. A relaxation stops, often at its first step in the second functional, once it is predicted to gain under 4 meV more in the first or 8 meV in the second, and that gain is counted. One that runs out of steps may have up to 50 meV left. The size correction (after Kumagai and Oba) uses a static permittivity of 10 to 79 by axis.", "Only the nearest neighbours are listed, so longer bonds may be left out. In such a compound of Ti, HSE06's gap may be too wide as well as too narrow, and the levels' depths err with it. The edges' error also passes into the formation energies of charged states, and of those with a shallow or localised carrier.", "The remaining notes are on the crystal's structure and ground state.", "The gap in r²SCAN is typically 20 to 30% too narrow, by our tests."], "caution": "Some of these results are doubtful; see the notes after them.", "values": {"host_band_gap_eV": 4.26, "stable_charges": [0, -1], "further_charges_may_be_stable": true, "transition_levels": [{"charges": "0/-1", "above_valence_band_eV": 1.35, "below_conduction_band_eV": 2.91, "kind": "hole localised at the defect"}], "formation_energy_with_fermi_level_at_valence_band_top_eV": {"0": 1.52, "-1": 2.87}, "formation_energy_with_fermi_level_in_mid_gap_eV": 0.74, "growth_for_these_energies": {"favours_the_defect": "most", "chemical_potentials_from_elements_at_0_K_eV": {"Al": -6.62, "Ti": -7.78}, "in_equilibrium_with": ["O₂ gas at 1000 K and 1 bar", "solid TiO₂ from the Materials Project", "solid Al₂O₃ from the Materials Project"]}, "unpaired_electrons": {"0": 1, "-1": 0}, "capture_of_a_carrier": {"charge_before": 0, "captures": "electron", "zero_phonon_line_eV": 2.91, "relaxation_energy_eV": 1.16, "mean_phonon_energy_meV": 59, "huang_rhys_factor": 19.7, "classical_barrier_to_nonradiative_capture_eV": 0.66, "emission_peak_if_radiative_eV": 1.75, "emission_width_at_300_K_eV": 0.68}}, "structure": {"cell": {"a": 12.234, "b": 3.023, "c": 9.495, "beta": 124.29}, "sites": [["Ga", "4i", 0.2402, 0, 0.6362], ["Ga", "4i", 0.4642, 0, 0.2877], ["Ti", "2a", 0, 0, 0], ["O", "4i", 0.1076, 0, 0.6891], ["O", "4i", 0.1657, 0, 0.2202], ["O", "4i", 0.3547, 0, 0.5406], ["O", "4i", 0.4428, 0, 0.0794]], "relaxed_in": "r²SCAN", "starting_structure": "a calculated one from the Materials Project"}, "ground_state": {"method": "r²SCAN", "program": "our DFT code", "energy_above_hull_meV_per_atom": 5, "magnetic_order": "none"}, "notes_on_the_results": {"notes": ["Aligned by the mean electrostatic potential, HSE06's valence-band top lies 0.79 eV below r²SCAN's, and its conduction-band bottom 0.51 eV above r²SCAN's, whose gap is 2.97 eV with the supercell's settings. Unless it is said below, a deep level stays put while those edges move, so its depth changes by that edge's shift.", "The formation energies and levels are from single points in our DFT code with r²SCAN, at the same k-point, on the structures that VASP relaxed: the perfect cell's and the defect's at charges of +1, 0 and −1, and also as the trapped hole distorts it. The elements' energies are our DFT code's too, as the chemical potentials are. The structures, the spins, the orbitals that decide which states count and the relaxation that follows a capture are VASP's. So are r²SCAN's own gap and band edges above, and the energy by which the perfect crystal traps a carrier, which therefore compares only roughly with the energies here.", "At the level (0/−1) the hole is localised on a single O (one with 1 Al and 2 Ga neighbours). Its energy is taken from the orbital that it empties, in the distorted cell with that orbital filled, since r²SCAN would spread it out, and moves with the valence-band top from r²SCAN to HSE06. It isn't known whether the defect can turn positive, since no starting structure put a second hole into the first one's distortion.", "At a charge of −1, it has 6 O at 1.88 to 1.96 Å, where Ti had 6 O at 1.92 to 1.98 Å. At a charge of 0 the defect has the localised hole. 78% of its orbital is on one O. The O's bond to Al, of 1.88 Å, lengthens by 0.11 Å, and its 2 bonds to Ga, of 1.90 Å, lengthen by 0.13 Å.", "These energies put the crystal 5 meV per atom above its competing phases of other formulas, which is within the functional's error, so it is taken as level with them, which narrows the chemical potentials' range or fixes them.", "At a charge of 0 the defect can capture an electron from the conduction-band bottom, which frees 2.91 eV. The atoms then move, by 1.9 amu^½ Å in mass-weighted distance, and give 1.16 eV to phonons, so the emission peaks at 1.75 eV. Of that relaxation, 0.42 eV is the correction for the cell's size, mostly for the ions' polarisation beyond it. The motion and its forces are only those within the cell. By the forces that set off that motion, the phonons' mean energy is 59 meV, and so the Huang–Rhys factor is 20. That makes the band 0.61 eV wide at half its height in the cold, and 0.68 eV at 300 K. The two states' parabolas cross 0.66 eV up, which is the classical barrier to capture without light. Any error in HSE06's gap passes into these energies. Stiff modes rule the phonons' mean energy, so the Huang–Rhys factor is a lower bound. The electron is taken from its band's edge, though by this method it first traps itself in this crystal, by 0.54 eV, which would lower the zero-phonon line by as much. In our tests in GaN, this method's emission peaks were 0.15 to 0.9 eV too low.", "At a charge of +1, r²SCAN's own state would be stable. It is left out, since this method can't put a further hole's energy on the same footing as the trapped first one's, so the defect may well turn positive.", "These further numbers aren't settled. A state at a charge of +1 isn't counted, since this method can't put a further, loosely held hole on the same footing as the trapped first one. If it is counted, then by r²SCAN's own states, at +1, 0 and −1, without the trapped one, (+1/0) lies 0.54 eV above the valence-band top.", "By this method a hole also traps itself in the perfect crystal, by 0.85 eV, so no more than the rest of its depth binds it to the defect.", "O₂ is taken as no richer than at 1000 K and 1 bar, and all else is at 0 K. With the Fermi level less than 1.39 eV below the conduction-band bottom its energy is below zero, so it would form until it had pushed the Fermi level back."]}, "run_times": {"this_property": ["Our DFT code, r²SCAN single point (13 atoms, 81 k-points): 9 s on 4 vCPUs (AMD EPYC).", "Our DFT code, HSE06 single point with band energies (13 atoms, 81 k-points, bands at 1 k-point): 51 s on 16 vCPUs (AMD EPYC).", "Our DFT code, r²SCAN single point with band energies (13 atoms, 135 k-points, bands at 4 k-points): 10 s on 4 vCPUs (AMD EPYC).", "Our DFT code, r²SCAN DFPT Γ-point phonons, permittivity and Born charges with their ground state (13 atoms, 81 k-points, further k-points of its own for the field's response): 31 s on 16 vCPUs (AMD EPYC).", "Our DFT code, r²SCAN DFPT Γ-point phonons with their ground state (13 atoms, 240 k-points): 30 s on 16 vCPUs (AMD EPYC).", "pydefect, finite-size charge corrections, 17 runs: 2 to 4 s each on 4 vCPUs (AMD EPYC), summing to 56 s.", "Our DFT code, r²SCAN single point, 5 runs (65 atoms, 1 k-point): from 19 s (charged cell) to 37 s (spin-polarised) on 4 vCPUs (Intel Xeon), summing to 2.0 min.", "Our DFT code, r²SCAN single point with band energies (13 atoms, 135 k-points, bands at 15 k-points): 33 s on 4 vCPUs (Intel Xeon).", "Its runs, timed or not, include those on the perfect crystal, and any on an element, but not those behind its hull of competing phases."]}}